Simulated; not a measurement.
{"material": "amorphous SiO₂/largely crystalline HfO₂ with an oxide layer of 50% Tb and 50% Tm", "family": "dipole layers between amorphous silica and largely crystalline hafnia", "design": {"dopant": "Tb", "codopant": "Tm", "share": 50}, "added_cations_1e14_per_cm2": {"Tb": 3.63, "Tm": 3.63}, "method": "Learned potentials made this structure. NEP89 quenched the two films, and PET-MAD relaxed them, and then, with every mass set to 25 u, melted the middle of the stack at 5000 K, held it at 3200 K for 4.5 ps, cooled it to 1400 K in 9 ps and then to 100 K, and relaxed it. r²SCAN in our DFT code at 500 eV (PAW, Γ point, dipole correction) then relaxed it for up to 12 steps, towards 0.12 eV/Å. Atoms tagged 0 stayed where the potentials put them, and those tagged 2 moved as one body. The undoped stacks' and crystalline oxides' values were calculated beforehand in our DFT code, with the same PAW files. A threshold shift is the vacuum step of a blank, which is the same stack with a layer of HfO₂, less this stack's. The learned potential is poor for open 4f shells, so it melted Y in place of Tb, and only the DFT relaxation tells the two apart. There Tb is trivalent, with its 4f electrons held in the core, so their levels are left out of the gap. The learned potential is poor for open 4f shells, so it melted Lu in place of Tm, and only the DFT relaxation tells the two apart. There Tm is trivalent, with its 4f electrons held in the core, so their levels are left out of the gap.", "check_against_measurements": "This method missed its check: for six elements, differences between mean shifts were 0.32 V off, where 0.25 was allowed and predicting no change gives 0.44. That supports a large change's direction, and not its size. The other quantities are unchecked. No measured shift was compared for Tb. No measured shift was compared for Tm.", "limits": "There is no silicon channel, gate metal or fixed charge, and the layer was put at the interface by hand. The potentials have no explicit long-range electrostatics. PET-MAD's energies favour large dipoles more than r²SCAN's do, so it probably exaggerates differences between layers. The slab's free faces can set its gap. The melt's height is fixed by an assumed volume for each oxide, which the added thickness mostly repeats.", "note": "This is one small glass. Its step scatters from glass to glass by 0.6 to 1.2 V, depending on the layer, so only the mean of many is a prediction. A state's shares are as our DFT code divides it among the atoms, and another division would give other shares.", "caution": "Some of these results are doubtful; see the notes after them.", "zero_of_the_shifts": "The blank only adds HfO₂ to HfO₂, which should shift nothing, yet its vacuum step lies 0.26 ± 0.05 V from that of the stack with no layer, for an unknown cause. So the zero of these shifts is unsure by about that much, and those from the blank were mostly more negative than the measured ones.", "threshold_shift_of_all_cells_V": {"mean": -0.295, "standard_error": 0.077, "cells": 128, "mean_from_the_stack_with_no_layer": -0.03}, "r2SCAN": {"vacuum_step_hafnia_less_silica_eV": -0.541, "slab_gap_eV": 4.257, "highest_filled_state_shares": {"O": 0.95, "Si": 0.0, "Hf": 0.05, "Tm": 0.0, "Tb": 0.0}, "lowest_empty_state_shares": {"O": 0.61, "Si": 0.05, "Hf": 0.22, "Tm": 0.05, "Tb": 0.07}, "threshold_shift_V": -1.104, "largest_force_left_eV_per_angstrom": 0.108, "dopants": {"Tb": {"effective_coordination_number": 5.19, "oxygen_bond_angstrom": 2.267, "share_of_its_oxygens_on_Si": 0.24, "share_of_its_oxygens_on_Hf": 0.76}, "Tm": {"effective_coordination_number": 5.54, "oxygen_bond_angstrom": 2.209, "share_of_its_oxygens_on_Si": 0.39, "share_of_its_oxygens_on_Hf": 0.61}}, "Si_O_Si_bridges": 42, "oxygens_on_one_Si": 11, "O_O_bonds": 0}, "structure_from_the_learned_potentials": {"cell_angstrom": [10.5, 10.5, 29.0], "elements": "O Si Si O O Si Si O O Si O O Si O O O O O Si O O O O O O O O O Si O O Si O O O Si Si O O O Si O O O Si O O Si O O Si Si Si O Si O O O O Si O O Si Si Si O Si Si O O O O O O Hf O Hf Hf O O O O Hf Hf O Hf O O O O O O Hf Hf O O Hf Hf O O Hf O O Hf Hf O O O O Hf Hf O O Hf O O Hf O O O O O Hf O O Hf O Hf O Hf O O O O Hf O O O Hf O O O O Hf O Tm Tm O O O O Tb Tb O O O Tb Tm O Tb Tm O O O", "tags": "01110100000101101000111101010101000000001111011110100011100101011101100111221122212122111222121122112212222111121121112212121211122222121122112111111111111111111111", "positions_angstrom": [[0.079, 10.281, 7.551], [9.885, 2.726, 10.29], [7.954, 5.347, 10.141], [0.702, 3.474, 9.66], [1.404, 2.57, 7.347], [6.92, 3.491, 8.909], [5.028, 10.358, 6.915], [2.867, 2.865, 5.237], [10.083, 4.404, 7.571], [9.795, 4.608, 5.959], [2.537, 8.238, 8.319], [8.516, 3.672, 9.622], [1.362, 2.436, 5.726], [0.674, 5.839, 14.829], [6.593, 8.379, 10.107], [9.0, 10.304, 5.392], [8.659, 6.709, 9.683], [5.268, 10.115, 8.494], [1.043, 3.939, 8.147], [8.203, 4.44, 5.608], [8.726, 9.204, 9.076], [5.721, 7.969, 12.794], [0.617, 8.622, 10.205], [0.552, 7.498, 12.752], [4.459, 1.349, 6.612], [9.599, 7.901, 15.038], [0.972, 0.906, 5.335], [6.079, 0.331, 10.938], [0.024, 10.211, 5.914], [2.15, 2.319, 13.227], [4.045, 9.175, 6.382], [5.845, 1.886, 11.313], [6.815, 3.069, 7.391], [0.403, 8.743, 5.392], [2.076, 5.134, 7.752], [9.358, 0.05, 8.603], [3.682, 5.298, 7.974], [0.218, 3.483, 5.199], [10.279, 6.094, 5.509], [7.656, 1.917, 5.272], [4.235, 8.231, 12.196], [2.717, 4.394, 11.709], [7.804, 5.281, 11.688], [4.328, 2.225, 11.799], [0.621, 7.326, 6.132], [3.925, 5.356, 9.572], [6.859, 2.369, 12.416], [5.529, 9.618, 10.025], [4.213, 9.079, 10.79], [2.228, 7.192, 5.922], [0.529, 7.405, 14.373], [4.264, 2.882, 6.083], [7.805, 0.562, 6.137], [8.265, 0.832, 7.682], [0.051, 8.727, 11.758], [6.027, 2.593, 9.844], [6.692, 5.082, 9.14], [6.435, 10.212, 6.133], [4.238, 3.925, 7.34], [2.914, 5.735, 10.8], [4.31, 6.599, 7.22], [1.587, 6.328, 10.018], [3.308, 7.849, 6.931], [3.403, 3.237, 12.67], [1.199, 7.627, 9.053], [9.721, 1.197, 9.735], [7.058, 3.302, 5.82], [8.191, 8.195, 10.188], [3.527, 6.819, 11.81], [5.545, 3.432, 5.204], [0.199, 7.421, 7.717], [9.783, 2.984, 11.835], [7.446, 7.024, 16.332], [2.285, 3.066, 16.522], [4.124, 3.749, 22.275], [0.242, 3.752, 23.75], [10.41, 8.88, 19.528], [7.188, 8.642, 17.445], [5.539, 5.504, 21.793], [3.01, 5.499, 21.987], [2.684, 0.248, 23.798], [9.645, 2.385, 17.858], [6.788, 1.998, 23.376], [0.434, 5.846, 19.636], [8.261, 5.499, 21.988], [6.788, 8.998, 23.376], [6.131, 10.234, 18.331], [0.721, 10.067, 17.916], [9.142, 8.662, 17.875], [7.933, 7.247, 23.8], [5.493, 3.752, 23.748], [5.537, 2.002, 21.79], [3.132, 3.571, 18.266], [1.539, 8.996, 23.377], [7.226, 5.338, 14.385], [9.779, 3.755, 20.161], [1.538, 5.498, 23.378], [4.125, 7.249, 22.277], [4.784, 6.586, 15.17], [9.455, 7.244, 20.209], [1.538, 1.998, 23.376], [0.243, 0.252, 23.749], [3.536, 9.265, 17.618], [9.376, 3.749, 22.276], [9.375, 7.25, 22.276], [0.242, 7.253, 23.752], [0.288, 2.003, 21.792], [9.82, 5.391, 18.003], [1.325, 7.558, 19.218], [10.166, 9.627, 16.244], [5.261, 5.69, 19.492], [3.011, 8.998, 21.988], [6.632, 2.294, 15.452], [6.454, 7.254, 14.501], [7.934, 0.248, 23.798], [1.96, 1.926, 18.992], [8.543, 2.235, 16.168], [4.516, 3.647, 20.003], [2.683, 7.246, 23.8], [3.01, 2.001, 21.987], [7.221, 2.384, 19.089], [8.26, 9.0, 21.988], [5.467, 1.805, 19.611], [2.684, 3.748, 23.801], [5.967, 7.598, 18.591], [9.374, 0.25, 22.275], [4.261, 0.248, 20.18], [8.306, 4.043, 18.744], [9.72, 0.259, 20.14], [4.124, 0.25, 22.275], [5.492, 0.253, 23.749], [0.29, 5.503, 21.793], [8.261, 2.0, 21.986], [5.492, 7.252, 23.751], [4.579, 8.985, 19.258], [0.289, 9.002, 21.792], [2.013, 4.756, 19.264], [4.097, 7.216, 20.169], [6.789, 5.498, 23.377], [5.539, 9.002, 21.793], [4.632, 4.894, 17.671], [0.752, 0.682, 15.475], [7.934, 3.748, 23.8], [0.11, 1.942, 19.599], [4.006, 3.888, 14.027], [3.683, 8.491, 15.557], [2.328, 0.754, 17.139], [3.564, 0.24, 15.401], [9.565, 3.39, 14.882], [5.966, 9.026, 15.708], [7.134, 5.362, 19.483], [5.535, 4.396, 15.607], [9.076, 5.689, 15.969], [8.913, 8.533, 11.597], [0.485, 10.075, 12.459], [1.482, 8.484, 15.188], [5.522, 0.649, 16.268], [2.015, 0.205, 13.722], [4.438, 1.89, 17.823], [1.318, 3.653, 14.765], [8.201, 3.748, 13.03], [8.429, 0.167, 16.185], [3.399, 9.005, 13.344], [7.739, 4.084, 16.816]]}, "structure_after_r2SCAN": {"cell_angstrom": [10.5, 10.5, 29.0], "elements": "O Si Si O O Si Si O O Si O O Si O O O O O Si O O O O O O O O O Si O O Si O O O Si Si O O O Si O O O Si O O Si O O Si Si Si O Si O O O O Si O O Si Si Si O Si Si O O O O O O Hf O Hf Hf O O O O Hf Hf O Hf O O O O O O Hf Hf O O Hf Hf O O Hf O O Hf Hf O O O O Hf Hf O O Hf O O Hf O O O O O Hf O O Hf O Hf O Hf O O O O Hf O O O Hf O O O O Hf O Tm Tm O O O O Tb Tb O O O Tb Tm O Tb Tm O O O", "tags": "01110100000101101000111101010101000000001111011110100011100101011101100111221122212122111222121122112212222111121121112212121211122222121122112111111111111111111111", "positions_angstrom": [[0.079, 10.281, 7.551], [9.869, 2.709, 10.292], [7.924, 5.318, 10.053], [0.672, 3.463, 9.65], [1.404, 2.57, 7.347], [6.879, 3.398, 8.925], [5.028, 10.358, 6.915], [2.867, 2.865, 5.237], [10.083, 4.404, 7.571], [9.795, 4.608, 5.959], [2.537, 8.238, 8.319], [8.477, 3.619, 9.603], [1.362, 2.436, 5.726], [0.421, 5.726, 14.692], [6.504, 8.285, 9.978], [9.0, 10.304, 5.392], [8.552, 6.657, 9.437], [5.268, 10.115, 8.494], [1.043, 3.939, 8.147], [8.203, 4.44, 5.608], [8.678, 9.205, 9.018], [5.595, 7.971, 12.682], [0.564, 8.608, 10.164], [0.4, 7.389, 12.64], [4.459, 1.349, 6.612], [9.334, 7.787, 14.875], [0.972, 0.906, 5.335], [5.948, 0.188, 10.979], [0.024, 10.211, 5.914], [1.995, 2.163, 13.016], [4.045, 9.175, 6.382], [5.734, 1.766, 11.226], [6.815, 3.069, 7.391], [0.403, 8.743, 5.392], [2.076, 5.134, 7.752], [9.358, 0.05, 8.603], [3.682, 5.298, 7.974], [0.218, 3.483, 5.199], [10.279, 6.094, 5.509], [7.656, 1.917, 5.272], [4.092, 8.165, 12.124], [2.578, 4.3, 11.601], [7.908, 5.36, 11.606], [4.212, 2.15, 11.636], [0.621, 7.326, 6.132], [3.895, 5.35, 9.571], [6.755, 2.321, 12.282], [5.438, 9.516, 9.994], [4.09, 8.949, 10.678], [2.228, 7.192, 5.922], [0.287, 7.294, 14.257], [4.264, 2.882, 6.083], [7.805, 0.562, 6.137], [8.265, 0.832, 7.682], [-0.104, 8.629, 11.68], [5.995, 2.39, 9.735], [6.58, 4.964, 9.207], [6.435, 10.212, 6.133], [4.238, 3.925, 7.34], [2.834, 5.673, 10.771], [4.31, 6.599, 7.22], [1.534, 6.308, 9.984], [3.308, 7.849, 6.931], [3.247, 3.105, 12.527], [1.191, 7.623, 9.039], [9.717, 1.177, 9.745], [7.058, 3.302, 5.82], [8.099, 8.118, 10.031], [3.43, 6.712, 11.825], [5.545, 3.432, 5.204], [0.199, 7.421, 7.717], [9.74, 2.978, 11.836], [7.138, 6.9, 16.22], [1.891, 2.998, 16.31], [3.618, 3.68, 22.103], [-0.264, 3.683, 23.577], [9.98, 8.814, 19.37], [6.806, 8.491, 17.359], [5.033, 5.435, 21.62], [2.504, 5.43, 21.815], [2.178, 0.179, 23.626], [9.222, 2.297, 17.715], [6.282, 1.929, 23.203], [-0.025, 5.774, 19.506], [7.755, 5.43, 21.815], [6.282, 8.929, 23.203], [5.767, 10.099, 18.222], [0.343, 9.972, 17.767], [8.77, 8.584, 17.687], [7.427, 7.178, 23.627], [4.987, 3.683, 23.575], [5.031, 1.933, 21.618], [2.683, 3.519, 18.068], [1.033, 8.928, 23.205], [6.961, 5.27, 14.219], [9.301, 3.669, 20.002], [1.032, 5.429, 23.206], [3.619, 7.18, 22.104], [4.512, 6.504, 14.995], [8.972, 7.2, 20.026], [1.032, 1.929, 23.203], [-0.263, 0.183, 23.576], [3.174, 9.164, 17.516], [8.87, 3.68, 22.103], [8.869, 7.182, 22.103], [-0.264, 7.184, 23.579], [-0.218, 1.934, 21.62], [9.369, 5.309, 17.89], [0.882, 7.476, 19.116], [9.82, 9.548, 16.085], [4.808, 5.604, 19.346], [2.505, 8.929, 21.815], [6.315, 2.198, 15.29], [6.201, 7.171, 14.4], [7.428, 0.179, 23.626], [1.524, 1.883, 18.813], [8.218, 2.146, 15.99], [4.021, 3.569, 19.838], [2.177, 7.177, 23.628], [2.504, 1.932, 21.814], [6.73, 2.287, 18.84], [7.754, 8.931, 21.815], [4.993, 1.753, 19.465], [2.178, 3.679, 23.629], [5.57, 7.455, 18.479], [8.868, 0.181, 22.102], [3.794, 0.181, 20.004], [7.853, 3.935, 18.567], [9.266, 0.198, 19.966], [3.618, 0.181, 22.102], [4.986, 0.184, 23.576], [-0.217, 5.434, 21.621], [7.754, 1.931, 21.813], [4.986, 7.183, 23.579], [4.213, 8.898, 19.158], [-0.217, 8.933, 21.619], [1.544, 4.703, 19.034], [3.639, 7.138, 20.003], [6.283, 5.429, 23.205], [5.033, 8.933, 21.62], [4.211, 4.822, 17.511], [0.456, 0.573, 15.324], [7.428, 3.679, 23.628], [-0.317, 1.876, 19.452], [3.819, 3.735, 13.892], [3.407, 8.375, 15.481], [1.986, 0.649, 17.031], [3.273, 0.121, 15.305], [9.271, 3.333, 14.747], [5.661, 8.909, 15.618], [6.665, 5.196, 19.358], [5.261, 4.305, 15.505], [8.808, 5.59, 15.831], [8.786, 8.374, 11.464], [0.216, 9.988, 12.409], [1.23, 8.369, 15.066], [5.226, 0.566, 16.177], [1.796, 0.092, 13.631], [4.01, 1.807, 17.663], [1.007, 3.524, 14.492], [8.026, 3.753, 12.927], [8.113, 0.103, 15.994], [3.212, 8.927, 13.238], [7.382, 3.998, 16.622]]}, "notes_on_the_results": {"known_limit": "Where our DFT code holds a lanthanide's 4f shell in the core, it uses pslibrary's PAW files with an added f projector. That projector was set by agreement with VASP, so a repeat in VASP isn't wholly independent. "}, "run_times": ["melt and quench of 2 cells with the learned potential PET-MAD, 64 runs (164 atoms): 1,967 to 5,433 s each on 4 vCPUs (AMD EPYC, Intel Xeon).", "r²SCAN relaxation in our DFT code, 128 runs (164 atoms): 155 to 978 s each on 16 vCPUs (AMD EPYC, Intel Xeon).", "HSE06 single point in our DFT code, 4 runs (164 atoms): 608 to 1,750 s each on 16 vCPUs (AMD EPYC, Intel Xeon)."]}